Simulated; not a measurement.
{"formula": "SrZnPdF6", "space_group": "P312", "property": "band gap and magnetic moments under pressure", "method": {"name": "r²SCAN, from cells of slightly less and more volume with the shape and atoms relaxed, at 0 K", "program": "dft", "known_error": "In our tests of r²SCAN on nine mostly stiff crystals without moments, the gap's dE/d ln V was on average 1.0 eV from the measured one and its dE/dP 7 meV per GPa, though a soft crystal's error per GPa can be many times that, and those tests say nothing of a magnet's slopes."}, "notes": ["The remaining notes are on the crystal's structure and ground state.", "r²SCAN can choose the wrong magnetic order, or give one to a crystal that really has none."], "caution": "Some of these results are doubtful; see the notes after them.", "values": {"gap_slope_with_pressure_meV_per_GPa": -3.7, "gap_slope_with_log_volume_eV": 0.25, "least_direct_gap_slope_with_log_volume_eV": -0.95, "log_moment_slope_with_log_volume": 0.0, "hydrostatic_bulk_modulus_GPa": 68.7}, "structure": {"cell": {"a": 5.49, "c": 5.186}, "sites": [["Sr", "1a", 0, 0, 0], ["Zn", "1d", "1/3", "2/3", 0.5], ["Pd", "1f", "2/3", "1/3", 0.5], ["F", "6l", 0.0196, 0.3649, 0.7186]], "relaxed_in": "r²SCAN", "starting_structure": "a calculated one from the Alexandria database"}, "ground_state": {"method": "r²SCAN", "program": "dft", "energy_above_hull_meV_per_atom": 42, "band_gap_eV": 2.37, "magnetic_order": "ferromagnetic", "kind_of_order_is_decided_in_this_method": false}, "notes_on_the_results": {"notes": ["With 2% less and more volume (steps of 0.02 in ln V), and the shape and atoms relaxed, in the same magnetic order, the pressure changes by +1.43 and −1.32 GPa, which is a bulk modulus of 68.7 GPa. Each 1% of volume changes a by 0.17% and c by 0.65%.", "The r²SCAN gap changes by −6 meV when squeezed and by +5 meV when stretched, so dE/d ln V is 0.25 eV and dE/dP is −3.7 meV per GPa.", "The least direct gap changes by +19 meV when squeezed and by −19 meV when stretched, so its dE/d ln V is −0.95 eV and its dE/dP is 13.8 meV per GPa.", "The integral of the spin density's size, which is 0.23 μB per atom, changes by 0.00% when squeezed and by 0.00% when stretched, so d ln m/d ln V is 0.00. The net moment doesn't change.", "A slope of under 1 eV in the volume is within the method's error, so even its sign is unsure.", "The remaining notes are on the crystal's structure and ground state.", "The magnetic order is undecided, since the lowest states are too close to rank with confidence.", "The gap depends on the order: in r²SCAN and on the same k-points, another state, with opposed spins and no net moment, has a gap that is 0.07 eV wider.", "Without a U, the gap in r²SCAN of a compound with moments on an open d shell can be several times too narrow."]}, "run_times": {"this_property": ["r²SCAN relaxation in a fixed cell, 5 runs (9 atoms, 7×7×7 k-mesh, spin-polarised): from 11 s (1 step) to 20 s (4 steps) on 16 vCPUs (AMD EPYC), summing to 71 s.", "r²SCAN single point with band energies, 2 runs (9 atoms, 7×7×7 k-mesh, bands at 41 k-points, spin-polarised): 28 s each on 4 vCPUs (AMD EPYC).", "r²SCAN single point with band energies (9 atoms, 7×7×7 k-mesh, bands at 42 k-points, spin-polarised): 10 s on 16 vCPUs (AMD EPYC).", "Together these used 25 vCPU-minutes."]}}